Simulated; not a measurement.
{"formula": "RbKTcCl6", "space_group": "P-31c", "property": "relaxed structure and formation energy", "method": {"name": "r²SCAN+rVV10", "program": "dft"}, "notes": ["The hull is built from a list of measured and predicted phases of these elements, in the same method. Most of those were relaxed by a learned potential and then loosely by DFT, which in a few left the potential's cell as it was.", "In our tests the cohesive energies of 22 transition metals missed by 0.4 eV per atom on average, and a compound carries its elements' errors in proportion.", "The density takes Tc's mass number as 98.", "The formation energy is relative to bcc Rb, bcc K, hcp Tc and Cl₂ molecules.", "Our list of phases has no other structure of this formula, so none was compared.", "Technetium has no stable isotope, so this crystal is radioactive.", "Its gap is called direct or indirect in the zone of the magnetic cell, which is twice as large as the crystal's primitive cell and folds its bands.", "Without a U, the gap in r²SCAN+rVV10 of a compound with moments on an open d shell can be several times too narrow.", "r²SCAN+rVV10 can choose the wrong magnetic order, or give one to a crystal that really has none."], "structure": {"cell": {"a": 7.498, "c": 11.516}, "sites": [["Rb", "2b", 0, 0, 0], ["K", "2c", "1/3", "2/3", 0.25], ["Tc", "2d", "2/3", "1/3", 0.25], ["Cl", "12i", 0.0741, 0.4116, 0.6312]], "relaxed_in": "r²SCAN+rVV10", "before_relaxation": {"source": "a calculated one from the Alexandria database", "space_group": "P-31c", "cell": {"a": 7.55, "c": 12.607}, "sites": [["Rb", "2b", 0, 0, 0], ["K", "2c", "1/3", "2/3", 0.25], ["Tc", "2d", "2/3", "1/3", 0.25], ["Cl", "12i", 0.0753, 0.4112, 0.6403]]}}, "values": {"formation_energy_eV_per_atom": -1.638, "energy_above_hull_meV_per_atom": 93, "cohesive_energy_eV_per_atom": 3.45, "band_gap_eV": 2.2, "gap_is_direct": false, "least_direct_gap_eV": 2.22, "density_g_per_cm3": 2.58, "volume_Å3_per_atom": 31.15, "magnetic_order": "antiferromagnetic", "kind_of_order_is_decided_in_this_method": true, "net_moment_μB_per_formula_unit": 0.0, "dimensions_of_bonding": 3, "is_polar": false, "nearest_neighbours_Å": {"Tc–Cl": 2.36, "K–Cl": 3.12, "Rb–Cl": 3.23}, "neighbours": {"Rb": "6 Cl at 3.23 Å [RbCl₆ octahedron, angles 80 to 100°]", "K": "6 Cl at 3.12 Å", "Tc": "6 Cl at 2.36 Å [TcCl₆ octahedron]", "Cl": "1 Tc at 2.36 Å, 1 K at 3.12 Å and 1 Rb at 3.23 Å"}, "lowest_mixture_of_other_formulas": [{"formula": "K2TcCl6", "space_group": "Fm-3m", "share_of_atoms": 0.5, "formation_energy_eV_per_atom": -1.712, "structure_is_from": "the Materials Project"}, {"formula": "Rb2TcCl6", "space_group": "Fm-3m", "share_of_atoms": 0.5, "formation_energy_eV_per_atom": -1.752, "structure_is_from": "the Materials Project"}], "energy_above_that_mixture_meV_per_atom": 93}, "notes_on_the_results": {"notes": ["DFT reaches this structure both by itself and after a learned potential has taken the relaxation's first steps. No distortion of lower symmetry was looked for, except any that an order of spins or orbitals brings, so the crystal may be unstable against one.", "The spins lie 7.2 Å or more apart and hardly couple, so they would be paramagnetic at all but the lowest temperatures."], "on_the_method": {"known_error": "On compounds with a large volume per atom in our tests, it missed measured formation enthalpies by 0.06 eV per atom and volumes by 1.7% on average. Its competing phases and elements may have used any of our builds. Put on one zero, their energies agreed within 0.13 meV per atom in nine of ten, but about one magnetic run in fifty ended in another state."}}, "run_times": {"relaxation_and_ground_state": ["The learned potential PET-MAD, first guess at the structure, which DFT may not use (18 atoms): 14 s on 4 vCPUs (Intel Xeon).", "r²SCAN+rVV10 single point, 6 runs (18 atoms): from 16 s (18 k-points, light settings) to 35 s (18 k-points, spin-polarised, light settings) on 4 vCPUs (Intel Xeon), summing to 2.8 min.", "r²SCAN+rVV10 single point, 13 runs (spin-polarised): from 10 s (18 atoms, 48 k-points, light settings) to 65 s (36 atoms, 48 k-points) on 16 vCPUs (Intel Xeon), summing to 5.8 min.", "r²SCAN+rVV10 relaxation, 5 runs (spin-polarised): from 11 s (18 atoms, 12 k-points, 5 steps) to 80 s (36 atoms, 12 k-points, 7 steps) on 16 vCPUs (Intel Xeon), summing to 2.5 min.", "r²SCAN+rVV10 single point with band energies, 2 runs (36 atoms, 48 k-points, spin-polarised): 2.1 min (bands at 27 k-points) and 3.0 min (bands at 56 k-points) on 16 vCPUs (Intel Xeon).", "Together these used 3.8 vCPU-hours."]}}